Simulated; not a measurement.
{"formula": "SrCaMnTe3", "space_group": "Cmcm", "property": "magnetocrystalline anisotropy and orbital moments", "method": {"name": "r²SCAN with spin–orbit coupling, in the projected form, by second variation", "program": "dft", "known_error": "On insulators with first-row d³ or high-spin d⁵ ions in our tests, it missed the measured anisotropy by up to 0.35 meV per magnetic atom. On eight of those in the DFT code, second variation missed by up to 0.13 meV, which was half of that crystal's measured value, and gave the wrong sign for one with a tiny anisotropy. r²SCAN has no unique form for spins that can tilt. On 60 random magnets with small cells, in the DFT code but with older PAW data and coarser k-meshes, the spin–orbit part in its multicollinear form, which we trust less, differed from the projected form's by a median of 21%, and had the other sign for 6. In the projected form, second variation came within 10% of self-consistent runs for 56 of the 58 of those that had both."}, "notes": ["In the calculated order, spins are opposed in all of the Mn–Mn pairs at 4.45 Å and in none at 5.93 Å. The real crystal's pattern can be another.", "The anisotropy is for 0 K, and includes the dipolar energy. We haven't tested the orbital moments against measurements.", "An element's sites are numbered as they come in the structure.", "The remaining notes are on the crystal's structure and ground state.", "Without a U, the gap in r²SCAN+rVV10 of a compound with moments on an open d shell can be several times too narrow.", "With spin–orbit coupling a gap in r²SCAN+rVV10 is usually too narrow, so it needn't be nearer the real one than the gap without.", "r²SCAN+rVV10 can choose the wrong magnetic order, or give one to a crystal that really has none."], "caution": "Some of these results are doubtful; see the notes after them.", "structure": {"cell": {"a": 4.447, "b": 14.626, "c": 11.74}, "sites": [["Sr", "4c", 0, 0.2426, 0.25], ["Ca", "4a", 0, 0, 0], ["Mn", "4c", 0, 0.528, 0.25], ["Te", "4c", 0, 0.9175, 0.25], ["Te", "8f", 0, 0.3572, 0.5706]], "relaxed_in": "r²SCAN+rVV10", "starting_structure": "a calculated one from the Open Quantum Materials Database"}, "values": {"anisotropy_constant_MJ_per_m3": 0.18, "anisotropy_energy_meV_per_magnetic_atom": 0.21, "easy_axis": "[1 −0.01 0]", "hard_axis": "c", "direction_is_clear_of_the_known_error": false, "orbital_moments_μB": {"spins along [1 −0.01 0]": {"Mn": 0.037, "Te2": 0.002}, "spins along [0.06 1 0]": {"Mn": 0.032, "Te2": 0.004}}}, "ground_state": {"method": "r²SCAN+rVV10", "program": "dft", "energy_above_hull_meV_per_atom": 44, "magnetic_order": "antiferromagnetic"}, "notes_on_the_results": {"notes": ["Spin–orbit coupling is added to the collinear state by second variation. In r²SCAN the spin moments within atomic spheres are Mn ±4.27 μB. Without spin–orbit coupling, and on a rough k-mesh, the gap is about 1.9 eV.", "The easiest direction comes out as [1 −0.01 0]. Spins along [0.06 1 0] cost 0.214 meV per magnetic atom more, and along c, the hardest, 0.282. The barrier between the first two is K = 0.179 MJ/m³. In our tests on insulators semilocal functionals have missed by as much as this K, so which direction is easiest is in some doubt. The order has less symmetry than the crystal, and this is for the domain whose spins are reversed by the shortest step along [1 −1 0] and kept by that along [110].", "In meV per magnetic atom, the energy along [0.06 1 0] less that along [1 −0.01 0] is made of +0.252 from spin–orbit coupling in second variation and −0.039 from the dipolar fields between the atoms (without a sample's shape). Half the change in each element's spin–orbit energy is Sr +0.004, Ca +0.000, Mn +0.068, Te +0.167. That splits what two elements cause together equally between them, and would add up to the first part if second order were exact.", "Orbital moments are means over a site's atoms, projected on orthogonalised (Löwdin) atomic orbitals, in second variation, and positive where parallel to the atom's spin.", "The dipolar part is summed over the spin density of the run without spin–orbit coupling. It leaves out each atom's field on itself, taking an atom to be all the points that lie nearest to it. With touching spheres as the atoms, it would be −0.038 meV per magnetic atom, in place of −0.039.", "In its projected form, r²SCAN sees the spin density only along the direction that is being tested, so a tilt of the spins away from that direction has no exchange field.", "The finest k-mesh has 96 points, with a smearing of 0.05 eV. The directions are compared by their free energies at that smearing. The PAW data and the cutoff, of 528 eV, are the defaults of the DFT code.", "The remaining notes are on the crystal's structure and ground state.", "The ground state's band edges weren't searched for again with spin–orbit coupling, so its gap with that may be too wide."]}, "run_times": {"this_property": ["r²SCAN single point (24 atoms, 12 k-points, spin-polarised): 30 s on 8 vCPUs (Intel Xeon).", "NumPy and SciPy, dipolar sum over the spin density: 21 s on 8 vCPUs (Intel Xeon).", "r²SCAN single point with force-theorem magnetic anisotropy, continued from the converged state, 2 runs (24 atoms, 12 k-points, spin-polarised): 85 s and 4.3 min (96-point k-mesh for the non-self-consistent bands) on 8 vCPUs (Intel Xeon).", "Together these used 53 vCPU-minutes."]}}